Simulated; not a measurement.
{"formula": "Y3IrAu2In3", "space_group": "P-62m", "property": "optical response and colour of a metal", "method": {"name": "r²SCAN", "program": "dft", "known_error": "In our tests on 21 metals, its reflectance near 633 nm missed the measured one by 4 percentage points in the median, but by 19 to 28 in copper, TiN and AuAl₂, and in an earlier test by 38 in VN."}, "notes": ["The spectrum is that of independent particles, without local fields or spin–orbit coupling. The free electrons' damping isn't calculated, but taken as 0.1 eV. The transitions between bands are smeared by 0.1 eV, and their lifetimes, which would smooth peaks and dips, are left out.", "A reflectance is a flat surface's at normal incidence, and the colour is that of its mirror reflection in daylight. They and ε are means over polarisations. The film is free-standing and has that mean ε, and the sunlight is AM1.5G. The sphere is far smaller than the wavelength, and a value for a range is a mean over photon energy. The dip is the lowest clear local minimum from 390 to 750 nm, and its place is only rough.", "r²SCAN puts the filled d bands of Au too high, so any transitions from them begin too low, in a true metal by some tenths of an eV.", "The lowest plasmon is taken as the first energy at which ε₁ rises through zero with an ε₂ under 2, or under 5 if that zero is sharp. The strongest peak of energy loss can lie far higher. Over 8 eV ε₁ often grazes zero, so the plasmon can be many eV wide, and another zero could have counted. Its energy hasn't been tested against measurement."], "values": {"unscreened_plasma_energy_of_free_electrons_eV": 3.61, "least_unscreened_plasma_energy_over_polarisations_eV": 2.76, "polarisation_of_plasmon_and_onset": "along c", "lowest_plasmon_eV": 12.75, "interband_onset_eV": null, "reflectance_percent": {"450 nm": 47, "550 nm": 54, "633 nm": 48, "650 nm": 47}, "permittivity_at_633_nm": {"ε1": 6.7, "ε2": 18}, "dip_in_reflectance": {"wavelength_nm": 410, "reflectance_percent": 40}, "interband_ε2": {"0.5 eV": 43, "0.75 eV": 35, "1 eV": 28, "1.25 eV": 17, "1.5 eV": 15, "2 eV": 18, "3 eV": 11, "5 eV": 7.6}, "colour_CIELAB": {"L*": 77, "a*": -7, "b*": 6, "C*": 9}, "sunlight_absorbed_by_an_opaque_piece_percent": 47, "daylight_through_a_10_nm_film_percent": 23, "width_of_hyperbolic_range_eV": 0.0, "absorption_of_a_small_sphere_in_water_um2_per_um3": {"400 to 700 nm": 16, "700 to 1350 nm": 7.5}, "mean_interband_ε2_from_800_to_2500_nm": 26}, "structure": {"cell": {"a": 7.668, "c": 3.944}, "sites": [["Y", "3f", 0.3961, 0, 0], ["Ir", "1a", 0, 0, 0], ["Au", "2d", "1/3", "2/3", 0.5], ["In", "3g", 0.7456, 0, 0.5]], "relaxed_in": "r²SCAN", "starting_structure": "a calculated one from the Open Quantum Materials Database"}, "ground_state": {"method": "r²SCAN", "program": "dft", "energy_above_hull_meV_per_atom": 0, "magnetic_order": "none"}, "notes_on_the_results": {"notes": ["The free electrons' plasma energy is 3.61 eV (2.8 across c and 4.9 along c). The plasmon is given for light polarised along c, where the crystal conducts best. That polarisation's ε₁ first rises through zero at 1.60 eV, but with an ε₂ of 11 that is too damped to count as a plasmon. The lowest zero that is sharp, or has little loss, is the plasmon at 12.75 eV.", "Up to 8 eV, the mean ε₂ of the transitions between bands has local peaks of 22 at 2.2 eV and 5.9 at 7.0 eV. For light polarised along c, the ε₂ of the transitions between bands is already over 1 at 0.3 eV, the lowest energy that is looked at, so no onset is given. A clear window, in which it stays under 1 just above the plasmon, is looked for only where the plasmon lies under 5 eV.", "At 633 nm, depending on the polarisation, it reflects 49% across c and 44% along c, a contrast of 5 points.", "Between 0.5 and 5 eV, a small sphere of it in water absorbs with its most prominent peak at 2.92 eV, where its cross-section for each volume is 26 μm² per μm³ and ε is −2.3 + 8.8i for the polarisation that absorbs most. By 5 eV that cross-section has risen further, to 67. The sphere's plasmon needs ε₁ near −3.5 and a small ε₂.", "From 2.25 eV to 2.99 eV, ε₁ is negative for one polarisation and positive for another, and that is the widest of several such stretches. But to count as hyperbolic it has to be larger in size than ε₂ in both, and no such range is 0.05 eV wide. Within that stretch it comes nearest at 2.72 eV, where ε is 3.2 + 12i across c and −4.7 + 16i along c."]}, "run_times": {"this_property": ["r²SCAN single point with independent-particle optics (9 atoms, 396 k-points, 143 bands, k·p interpolation between the k-points): 91 s on 4 vCPUs (AMD EPYC)."]}}